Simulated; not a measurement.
{"formula": "C7H11MnN5O7", "space_group": "P-1", "property": "relaxed structure and formation energy", "method": {"name": "r²SCAN+rVV10", "program": "dft", "known_error": "On molecular and organic crystals with hydrogen in our tests, none with a Hubbard U, it put 14 formation energies 0.1 eV per atom below their measured enthalpies, and made volumes 5% too small, on average. Its competing phases and elements may have used one too. Put on one zero, their energies agreed within 0.13 meV per atom in nine of ten, but about one magnetic run in fifty ended in another state."}, "notes": ["DFT took every step of the relaxation. No distortion of lower symmetry was looked for, except any that an order of spins or orbitals brings, so the crystal may be unstable against one.", "The hull is built from a list of measured and predicted phases of these elements, in the same method. Most of those were relaxed by a learned potential and then loosely by DFT, which in a few left the potential's cell as it was.", "In our tests the cohesive energies of 22 transition metals missed by 0.4 eV per atom on average, and a compound carries its elements' errors in proportion.", "The formation energy leaves out zero-point energy, which matters with so much hydrogen, and in our tests those of compounds rich in N–H bonds lay 0.06 to 0.19 eV per atom below their measured enthalpies.", "An organic compound can lie far above the hull and still keep, since its bonds change only over high barriers.", "The groups are judged by their atoms' distances, and leave out bonds to metals.", "A label such as C1 counts that element's sites, in the structure's order.", "The formation energy is relative to antiferromagnetic δ-Mn (lower in r²SCAN+rVV10 than its usual form), graphite, O₂ molecules, N₂ molecules and H₂ molecules.", "Our list of phases has no other structure of this formula, so none was compared.", "Without a U, the gap in r²SCAN+rVV10 of a compound with moments on an open d shell can be several times too narrow.", "r²SCAN+rVV10 can choose the wrong magnetic order, or give one to a crystal that really has none."], "caution": "Some of these results are doubtful; see the notes after them.", "values": {"formation_energy_eV_per_atom": -0.681, "energy_above_hull_meV_per_atom": 108, "cohesive_energy_eV_per_atom": 4.78, "band_gap_eV": 1.94, "gap_is_direct": true, "least_direct_gap_eV": 1.94, "density_g_per_cm3": 1.9, "volume_Å3_per_atom": 9.38, "magnetic_order": "antiferromagnetic", "kind_of_order_is_decided_in_this_method": true, "net_moment_μB_per_formula_unit": 0.0, "covalent_groups_of_non_metals_per_formula_unit": {"C2O4": 1, "C5H5N5": 1, "H2O": 3}, "dimensions_of_bonding": 1, "is_polar": false, "nearest_neighbours_Å": {"O–H": 0.97, "N–H": 1.02, "C–H": 1.08, "C–O": 1.24, "C–N": 1.33, "Mn–O": 2.1}, "neighbours": {"Mn": "6 O at 2.10 to 2.23 Å [MnO₆ octahedron, angles 75 to 107°]", "C1 and C2": "2 O at 1.24 to 1.27 Å (126° apart) and 1 C at 1.54 to 1.55 Å", "C3 and C7": "1 H at 1.08 to 1.09 Å and 2 N at 1.33 to 1.35 Å (N–C–N 113 to 128°)", "C4": "1 N at 1.37 Å and 2 C at 1.40 and 1.41 Å", "C5 and C6": "2 N at 1.33 to 1.37 Å and 1 C at 1.40 to 1.41 Å", "O1, O2, O3 and O4": "1 C at 1.24 to 1.27 Å and 1 Mn at 2.17 to 2.23 Å (C–O–Mn 114 to 116°)", "O5 and O7": "2 H at 0.97 to 1.00 Å (107° apart) and 1 Mn at 2.10 to 2.11 Å", "O6": "2 H at 0.98 and 1.00 Å (104° apart)", "N1": "1 H at 1.03 Å and 2 C at 1.35 and 1.37 Å (C–N–C 107°)", "N2, N4 and N5": "2 C at 1.33 to 1.37 Å (105 to 120° apart)", "N3": "2 H at 1.02 Å (118° apart) and 1 C at 1.33 Å", "H1 and H9": "1 C at 1.08 to 1.09 Å", "H2, H3 and H6": "1 N at 1.02 to 1.03 Å, facing 1 O at 1.76 to 1.97 Å (N–H···O 153 to 168°)", "H4": "1 O at 0.99 Å, facing 1 N at 1.75 Å (O–H···N 173°)", "H5 and H10": "1 O at 0.97 to 0.98 Å, facing 1 O at 1.76 to 1.78 Å (O–H···O 174 to 177°)", "H7": "1 O at 0.99 Å, facing 1 O at 1.70 Å (O–H···O 170°)", "H8 and H11": "1 O at 1.00 Å, facing 1 N at 1.70 to 1.74 Å (O–H···N 169 to 176°)"}, "lowest_mixture_of_other_formulas": [{"formula": "NH4CH2O2N", "space_group": "Ibam", "share_of_atoms": 0.577, "formation_energy_eV_per_atom": -0.731, "structure_is_from": "the Materials Project"}, {"formula": "MnCO3", "space_group": "R-3c", "share_of_atoms": 0.161, "formation_energy_eV_per_atom": -1.782, "structure_is_from": "the Materials Project"}, {"formula": "C", "share_of_atoms": 0.133}, {"formula": "NH4HCO3", "space_group": "Pccn", "share_of_atoms": 0.081, "formation_energy_eV_per_atom": -0.965, "structure_is_from": "the Materials Project"}, {"formula": "N2", "space_group": "P4_2/mnm", "share_of_atoms": 0.048, "formation_energy_eV_per_atom": -0.047, "structure_is_from": "the Materials Project"}], "energy_above_that_mixture_meV_per_atom": 108}, "structure": {"cell": {"a": 7.703, "b": 9.453, "c": 8.448, "alpha": 82.18, "beta": 86.58, "gamma": 72.57}, "sites": [["Mn", "2i", 0.2002, 0.1947, 0.0675], ["C", "2i", 0.0064, 0.4927, 0.9093], ["C", "2i", 0.0813, 0.9567, 0.9505], ["C", "2i", 0.1001, 0.7737, 0.465], ["C", "2i", 0.2543, 0.5411, 0.4493], ["C", "2i", 0.3071, 0.6355, 0.327], ["C", "2i", 0.3383, 0.3862, 0.4595], ["C", "2i", 0.5084, 0.4383, 0.2344], ["O", "2i", 0.0764, 0.3939, 0.1825], ["O", "2i", 0.0711, 0.8444, 0.8954], ["O", "2i", 0.0987, 0.3701, 0.8669], ["O", "2i", 0.2156, 0.0098, 0.9331], ["O", "2i", 0.2808, 0.0512, 0.2804], ["O", "2i", 0.3816, 0.9624, 0.642], ["O", "2i", 0.4604, 0.2037, -0.0166], ["N", "2i", 0.1207, 0.633, 0.5353], ["N", "2i", 0.2093, 0.7812, 0.3387], ["N", "2i", 0.2977, 0.2859, 0.5705], ["N", "2i", 0.4363, 0.5858, 0.2159], ["N", "2i", 0.4678, 0.3393, 0.3475], ["H", "2i", 0.0008, 0.8677, 0.51], ["H", "2i", 0.0469, 0.6072, 0.6349], ["H", "2i", 0.2136, 0.3187, 0.6644], ["H", "2i", 0.2596, 0.9516, 0.2941], ["H", "2i", 0.316, 0.9775, 0.7438], ["H", "2i", 0.3531, 0.1747, 0.5653], ["H", "2i", 0.4053, 0.0362, 0.3176], ["H", "2i", 0.4212, 0.8518, 0.642], ["H", "2i", 0.3862, 0.6087, 0.8512], ["H", "2i", 0.4258, 0.8707, 0.9829], ["H", "2i", 0.5065, 0.7147, 0.0894]], "relaxed_in": "r²SCAN+rVV10", "before_relaxation": {"source": "a measured one from the Crystallography Open Database", "space_group": "P-1", "cell": {"a": 7.34, "b": 9.513, "c": 9.741, "alpha": 75.47, "beta": 80.6, "gamma": 75.17}, "sites": [["Mn", "2i", 0.1933, 0.1947, 0.0683], ["C", "2i", 0.0079, 0.4969, 0.9206], ["C", "2i", 0.0885, 0.9716, 0.9511], ["C", "2i", 0.1068, 0.7667, 0.486], ["C", "2i", 0.2401, 0.5357, 0.4803], ["C", "2i", 0.2921, 0.6308, 0.3548], ["C", "2i", 0.3129, 0.3822, 0.4986], ["C", "2i", 0.4678, 0.4369, 0.2713], ["O", "2i", 0.0631, 0.3862, 0.1637], ["O", "2i", 0.0784, 0.8784, 0.8835], ["O", "2i", 0.0939, 0.3763, 0.887], ["O", "2i", 0.2305, 0.0241, 0.946], ["O", "2i", 0.2855, 0.0506, 0.2592], ["O", "2i", 0.371, 0.95, 0.6449], ["O", "2i", 0.4708, 0.2323, 0.0026], ["N", "2i", 0.1196, 0.6269, 0.5622], ["N", "2i", 0.2073, 0.7763, 0.3592], ["N", "2i", 0.2738, 0.2819, 0.6147], ["N", "2i", 0.4089, 0.583, 0.2456], ["N", "2i", 0.4287, 0.335, 0.389], ["H", "2i", 0.027, 0.844, 0.529], ["H", "2i", 0.062, 0.602, 0.646], ["H", "2i", 0.207, 0.32, 0.684], ["H", "2i", 0.272, 0.947, 0.29], ["H", "2i", 0.284, 0.937, 0.715], ["H", "2i", 0.322, 0.196, 0.609], ["H", "2i", 0.386, 0.053, 0.29], ["H", "2i", 0.418, 0.878, 0.618], ["H", "2i", 0.445, 0.601, 0.807], ["H", "2i", 0.458, 0.836, 0.993], ["H", "2i", 0.487, 0.709, 0.081]]}}, "measured": ["The calculation began from the structure of COD 7006399 (Dalton transactions, 2006, doi:10.1039/b510018f)."], "notes_on_the_results": {"notes": ["The crystal's relaxation moved far from the starting structure.", "Its volume ends 8% smaller and its cell's c ends 13% shorter than in the measured structure from which it began. The calculation leaves out thermal and zero-point expansion.", "The strongest bonds, judged by their lengths, form chains and separate C₅H₅N₅ and H₂O groups, and the shortest contact between those is N–H at 1.70 Å. Between atoms other than H it is O–O at 2.68 Å.", "Started from a learned potential's guess instead, DFT ends with 46 of the 62 atoms over 0.15 Å from the places that are given, by up to 0.82 Å for H, in a cell that is strained by up to 12%. That is 52 meV higher for all 62 atoms together, though on another k-mesh.", "The band gap is direct, at the zone-boundary point k = (0, 0, 0.5). The valence bands are as high at the zone-boundary point k = (0.5, 0, 0), to within 0.01 eV. Here k is in the reciprocal axes of the conventional cell."]}, "run_times": {"relaxation_and_ground_state": ["The learned potential PET-OMat, first guess at the structure, which DFT may not use (62 atoms): 34 s on 4 vCPUs (AMD EPYC).", "r²SCAN+rVV10 single point, 53 runs (spin-polarised): from 12 s (62 atoms, 18 k-points, light settings) to 65 s (124 atoms, 32 k-points, light settings) on 16 vCPUs (AMD EPYC), summing to 20 min.", "r²SCAN+rVV10 relaxation, 11 runs (62 atoms, spin-polarised): from 14 s (12 k-points, 2 steps) to 2.5 min (18 k-points, 15 steps) on 16 vCPUs (AMD EPYC), summing to 12 min.", "r²SCAN+rVV10 single point with band energies, 2 runs (62 atoms, 75 k-points, spin-polarised): 86 s (bands at 14 k-points) and 2.7 min (bands at 80 k-points) on 16 vCPUs (AMD EPYC).", "Together these used 9.8 vCPU-hours."]}}